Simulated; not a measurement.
{"formula": "Hg2ZnS3", "space_group": "Cmc2_1", "property": "point defect", "of": {"defect": "Zn on Hg's site"}, "method": {"name": "r²SCAN supercell at one k-point, searched from several starting structures in PBEsol, corrected for its size, and set against HSE06's band edges", "program": "VASP 6.6.1, with our DFT code for the band edges and the permittivity, and pydefect 0.10.1 for the correction", "known_error": "This sort of defect wasn't checked systematically, but donors' levels deeper than 0.1 eV were 0.4 eV from measured ones on average, and anion vacancies' 0.6 eV; formation energies were 0.5 eV off for Schottky and Frenkel pairs, nearly all in halides, and a like calculation of neutral oxygen vacancies was 0.8 eV off."}, "notes": ["Charges from +2 to −2 were calculated, in a supercell of 48 atoms whose images lie 9.7 Å apart. There, at one mean-value k-point, away from Γ, VASP relaxed 17 defect structures with PBEsol, and then, with r²SCAN, the best at each charge that the defect held. A relaxation stops, often at its first step in the second functional, once it is predicted to gain under 4 meV more in the first or 8 meV in the second, and that gain is counted. One that runs out of steps may have up to 50 meV left. The size correction (after Kumagai and Oba) uses a static permittivity of 15.1 to 16.4 by axis.", "An electron that might trap itself beside it wasn't sought. Only the nearest neighbours are listed, so longer bonds may be left out."], "caution": "The crystal's structure or ground state is in some doubt; see the notes after the results.", "values": {"host_band_gap_eV": 1.26, "stable_charges": [0], "transition_levels": [], "formation_energy_with_fermi_level_at_valence_band_top_eV": {"+2": 0.81, "0": 0.04}, "formation_energy_with_fermi_level_in_mid_gap_eV": 0.04, "growth_for_these_energies": {"favours_the_defect": "most", "chemical_potentials_from_elements_at_0_K_eV": {"Zn": -1.48, "Hg": 0.0}, "in_equilibrium_with": ["the phases into which the crystal would decompose, in its place", "solid HgS from the Materials Project", "solid ZnS from the Materials Project"]}}, "structure": {"cell": {"a": 12.163, "b": 7.035, "c": 6.626}, "sites": [["Hg", "8b", 0.1621, 0.1712, 0], ["Zn", "4a", 0, 0.3397, 0.4985], ["S", "4a", 0, 0.3579, 0.8524], ["S", "8b", 0.1558, 0.1774, 0.3876]], "relaxed_in": "r²SCAN", "starting_structure": "a calculated one from the Alexandria database"}, "ground_state": {"method": "r²SCAN", "program": "our DFT code", "energy_above_hull_meV_per_atom": 27, "magnetic_order": "none"}, "notes_on_the_results": {"notes": ["Aligned by the mean electrostatic potential, HSE06's valence-band top lies 0.38 eV below r²SCAN's, and its conduction-band bottom 0.24 eV above r²SCAN's, whose gap is 0.64 eV with the supercell's settings. These values leave out spin–orbit coupling, which narrows the ground state's gap by 0.02 eV. Unless it is said below, a deep level stays put while those edges move, so its depth changes by that edge's shift.", "The defect is neutral at every Fermi level, with no level in the gap. No positive state was found to be stable in the gap (though the crossing (+2/0) lies only 0.39 eV inside the valence band).", "At a charge of 0, it has 4 S at 2.38 Å, where Hg had 4 S at 2.57 Å.", "At a charge of +2 it or the atoms near it can rearrange, but the best such structure that was found misses being stable by 0.77 eV where it comes nearest: it has 4 S at 2.25 to 2.43 Å, where Hg had 4 S at 2.57 Å, and lies 0.6 Å off the site, and 2 S atoms have moved 1.1 Å towards the defect's site, and two S have formed a bond of 2.12 Å.", "These energies put the crystal 27 meV per atom above its competing phases of other formulas, which is within the functional's error, so it is taken as level with them, which narrows the chemical potentials' range or fixes them.", "The remaining notes are on the crystal's structure and ground state.", "Without spin–orbit coupling, a narrow gap in r²SCAN of a compound of Sb, Te, Hg or Tl can be too wide as well as too narrow."]}, "run_times": {"this_property": ["Our DFT code, r²SCAN single point (12 atoms, 36 k-points): 11 s on 4 vCPUs (AMD EPYC).", "Our DFT code, HSE06 single point (12 atoms, 64 k-points): 1.7 min on 16 vCPUs (AMD EPYC).", "Our DFT code, r²SCAN single point with band energies (12 atoms, 64 k-points, bands at 4 k-points): 15 s on 4 vCPUs (AMD EPYC).", "Our DFT code, r²SCAN DFPT Γ-point phonons, permittivity and Born charges with their ground state (12 atoms, 126 k-points, further k-points of its own for the field's response): 1.8 min on 16 vCPUs (AMD EPYC).", "pydefect, finite-size charge corrections, 14 runs: 1 to 2 s each on 4 vCPUs (AMD EPYC), summing to 26 s.", "Its runs, timed or not, include those on the perfect crystal, and any on an element, but not those behind its hull of competing phases."]}}